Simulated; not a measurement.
{"formula": "NaCuInBr6", "space_group": "C2", "property": "relaxed structure and formation energy", "method": {"name": "r²SCAN+rVV10", "program": "dft"}, "notes": ["A learned potential took the relaxation's first steps, and DFT finished it. No distortion of lower symmetry was looked for, except any that an order of spins or orbitals brings, so the crystal may be unstable against one.", "The hull is built from a list of measured and predicted phases of these elements, in the same method. Most of those were relaxed by a learned potential and then loosely by DFT, which in a few left the potential's cell as it was.", "In our tests the cohesive energies of 22 transition metals missed by 0.4 eV per atom on average, and a compound carries its elements' errors in proportion.", "A label such as Br1 counts that element's sites, in the structure's order.", "The formation energy is relative to bcc Na, fcc Cu, fcc In and solid Br₂.", "Our list of phases has no other structure of this formula, so none was compared.", "Its gap is called direct or indirect in the zone of the magnetic cell, which is twice as large as the crystal's primitive cell and folds its bands.", "Without a U, the gap in r²SCAN+rVV10 of a compound with moments on an open d shell can be several times too narrow.", "r²SCAN+rVV10 can choose the wrong magnetic order, or give one to a crystal that really has none."], "caution": "Some of these results are doubtful; see the notes after them.", "values": {"formation_energy_eV_per_atom": -0.944, "energy_above_hull_meV_per_atom": 44, "cohesive_energy_eV_per_atom": 2.81, "band_gap_eV": 0.45, "gap_is_direct": false, "least_direct_gap_eV": 0.48, "density_g_per_cm3": 4.52, "volume_Å3_per_atom": 27.82, "magnetic_order": "antiferromagnetic", "kind_of_order_is_decided_in_this_method": false, "net_moment_μB_per_formula_unit": 0.0, "dimensions_of_bonding": 3, "is_polar": true, "nearest_neighbours_Å": {"Cu–Br": 2.43, "In–Br": 2.64, "Na–Br": 2.92}, "neighbours": {"Na": "6 Br (2 at 2.92, 2 at 2.93 and 2 at 3.00 Å) [NaBr₆ octahedron, angles 83 to 93°]", "Cu": "6 Br (2 at 2.43, 2 at 2.66 and 2 at 2.68 Å) [CuBr₆ octahedron, uneven bonds, angles 86 to 97°]", "In": "6 Br (2 at 2.64, 2 at 2.65 and 2 at 2.76 Å) [InBr₆ octahedron, angles 82 to 97°]", "Br1": "1 In at 2.65 Å, 1 Cu at 2.68 Å and 1 Na at 2.92 Å", "Br2": "1 In at 2.64 Å, 1 Cu at 2.66 Å and 1 Na at 2.93 Å", "Br3": "1 Cu at 2.43 Å, 1 In at 2.76 Å and 1 Na at 3.00 Å"}, "shortest_distances_of_other_pairs_Å": {"Cu–In": 3.87}, "lowest_mixture_of_other_formulas": [{"formula": "InBr3", "space_group": "C2/m", "share_of_atoms": 0.444, "formation_energy_eV_per_atom": -1.007, "structure_is_from": "the Materials Project"}, {"formula": "CuBr2", "space_group": "C2/m", "share_of_atoms": 0.333, "formation_energy_eV_per_atom": -0.422, "structure_is_from": "the Materials Project"}, {"formula": "NaBr", "space_group": "Fm-3m", "share_of_atoms": 0.222, "formation_energy_eV_per_atom": -1.8, "structure_is_from": "the Materials Project"}], "energy_above_that_mixture_meV_per_atom": 44}, "structure": {"cell": {"a": 6.551, "b": 11.906, "c": 6.425, "beta": 92.17}, "sites": [["Na", "2a", 0, 0, 0], ["Cu", "2b", 0, 0.6674, 0.5], ["In", "2b", 0, 0.3406, 0.5], ["Br", "4c", 0.1483, 0.5028, 0.266], ["Br", "4c", 0.1732, 0.8156, 0.2522], ["Br", "4c", 0.1928, 0.1765, 0.2767]], "relaxed_in": "r²SCAN+rVV10", "before_relaxation": {"source": "a calculated one from the Alexandria database", "space_group": "P312", "cell": {"a": 6.842, "c": 6.67}, "sites": [["Na", "1a", 0, 0, 0], ["Cu", "1d", "1/3", "2/3", 0.5], ["In", "1f", "2/3", "1/3", 0.5], ["Br", "6l", 0.0114, 0.3691, 0.271]]}}, "notes_on_the_results": {"notes": ["The crystal's relaxation began in space group P312 with 9 atoms in the primitive cell, and didn't keep that symmetry.", "Through its 6 Br, Na shares corners with 6 Cu and 6 In. Through its 6 Br, Cu shares edges with 3 In, and corners with 6 Na. Through its 6 Br, In shares edges with 3 Cu, and corners with 6 Na.", "The magnetic order is undecided, since the lowest states are too close to rank with confidence.", "The starting structure's symmetry leaves electrons in a partly filled degenerate level, so strains that split it were tried too, and led to this state."], "on_the_method": {"known_error": "On compounds with a large volume per atom in our tests, it missed measured formation enthalpies by 0.06 eV per atom and volumes by 1.7% on average. Its competing phases and elements may have used any of our builds. Put on one zero, their energies agreed within 0.13 meV per atom in nine of ten, but about one magnetic run in fifty ended in another state."}}, "run_times": {"relaxation_and_ground_state": ["The learned potential PET-MAD, first guess at the structure, which DFT may not use (9 atoms): 16 s on 4 vCPUs (Intel Xeon).", "r²SCAN+rVV10 single point, 5 runs (9 atoms): from 18 s (4×4×4 k-mesh, spin-polarised) to 40 s (192 k-points, spin-polarised, light settings) on 4 vCPUs (Intel Xeon), summing to 2.2 min.", "r²SCAN+rVV10 single point, 18 runs (spin-polarised): from 9 s (9 atoms, 90 k-points, light settings) to 1.9 min (36 atoms, 48 k-points, light settings) on 16 vCPUs (Intel Xeon), summing to 8.2 min.", "r²SCAN+rVV10 relaxation, 3 runs (spin-polarised): from 21 s (9 atoms, 150 k-points, 6 steps) to 93 s (18 atoms, 72 k-points, 9 steps) on 16 vCPUs (Intel Xeon), summing to 3.2 min.", "r²SCAN+rVV10 single point with band energies, 3 runs (18 atoms, 108 k-points, spin-polarised): from 66 s (bands at 79 k-points) to 1.7 min (bands at 17 k-points) on 16 vCPUs (Intel Xeon), summing to 4.2 min.", "Together these used 4.3 vCPU-hours."]}}